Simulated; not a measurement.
{"formula": "Rb3Sc2UTe6", "space_group": "C2/m", "property": "band gap", "method": {"name": "HSE06, without phonons or spin–orbit coupling", "program": "dft", "known_error": "We have no test on such magnets, and in our tests on four magnetic dioxides of actinides HSE06 missed the measured gap by 0.3 eV on average."}, "notes": ["The least direct gap is taken within one spin.", "Spin–orbit coupling, which is left out, splits the 5f bands of uranium, and may change this gap markedly.", "HSE06's band edges were sought on its k-mesh, at points where the ground state's bands lie at or near their edges, and where its own levels pointed to a narrower gap. So a place that symmetry doesn't fix is usually taken from those bands, and is only rough.", "HSE06 with spin–orbit coupling isn't set up here for magnets.", "Coordinates of k are in the reciprocal axes of the conventional cell.", "The remaining notes are on the crystal's structure and ground state.", "A partly filled 5f shell has several states in r²SCAN, and a calculation can end in one that is up to 0.1 eV per atom above the lowest, with another gap and another ranking of the magnetic orders.", "The ground state's moments on uranium are the spins alone, without the orbital moments that spin–orbit coupling brings. The real moments on uranium, and their order, may be quite different, or they may vanish.", "The ground state's two gaps alone don't show whether spin–orbit coupling has inverted the bands.", "r²SCAN+rVV10 can choose the wrong magnetic order, or give one to a crystal that really has none."], "caution": "The crystal's structure or ground state is in some doubt; see the notes after the results.", "values": {"band_gap_eV": 1.19, "gap_type": "indirect", "valence_top_at": "near k = (0.66, 0, −0.51)", "conduction_bottom_at": "zone-boundary point k = (0, 1, 0)", "least_direct_gap_eV": 1.26, "least_direct_gap_at": "zone-boundary point k = (0, 1, 0)", "band_gap_with_spin_orbit_eV": null}, "structure": {"cell": {"a": 7.642, "b": 13.233, "c": 8.793, "beta": 106.9}, "sites": [["Rb", "2a", 0, 0, 0], ["Rb", "4g", 0, 0.3392, 0], ["Sc", "4h", 0, 0.1674, 0.5], ["U", "2d", 0, 0.5, 0.5], ["Te", "4i", 0.2135, 0, 0.6948], ["Te", "8j", 0.2416, 0.3243, 0.6973]], "relaxed_in": "r²SCAN+rVV10", "starting_structure": "a calculated one from the Alexandria database"}, "ground_state": {"method": "r²SCAN+rVV10", "program": "dft", "energy_above_hull_meV_per_atom": 10, "band_gap_eV": 0.24, "band_gap_with_spin_orbit_eV": 0.1, "magnetic_order": "ferromagnetic", "kind_of_order_is_decided_in_this_method": false}, "notes_on_the_results": {"notes": ["Both edges belong to the majority spin.", "The remaining notes are on the crystal's structure and ground state.", "The magnetic order is undecided, since the lowest states are too close to rank with confidence. The spins lie 7.6 Å or more apart and hardly couple, so they would be paramagnetic at all but the lowest temperatures.", "The gap depends on the order: in r²SCAN+rVV10 and on the same k-points, another state, with opposed spins and no net moment, has a gap that is 0.09 eV wider."]}, "run_times": {"this_property": ["HSE06 single point with band energies (12 atoms, 3×3×3 k-mesh, bands at 8 k-points, spin-polarised): 14 min on 16 vCPUs (Intel Xeon).", "HSE06 single point with band energies (12 atoms, 3×3×3 k-mesh, bands at 8 k-points, spin-polarised): 9.7 min on 32 vCPUs (Intel Xeon).", "PBEsol+U single point, 2 runs (12 atoms, 8 k-points, spin-polarised): 22 to 43 s each on 4 vCPUs (Intel Xeon).", "PBEsol+U search for the lowest filling of the orbitals (12 atoms, 8 k-points, spin-polarised, light settings): 66 s on 4 vCPUs (Intel Xeon).", "Together these used 9.1 vCPU-hours."]}}